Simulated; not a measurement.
{"material": "amorphous W₆₃Ti₁₉Al₁₈", "family": "amorphous metals", "design": {"base": "W", "second": "Ti", "second_percent": 19, "third": "Al", "third_percent": 18, "fourth": null, "fourth_percent": 0}, "nominal_atomic_percent": {"Al": 18.0, "Ti": 19.0, "W": 63.0}, "method": "One cell of this glass, which learned potentials quenched from the melt and DFT then relaxed. One cell's values scatter about the glass's. So fast a quench leaves more disorder than a real glass has, and the composition may really crystallise or unmix. VASP then calculated the cells in r²SCAN at one k-point, without spin. A cell counts as relaxed if no force is over 0.15 eV/Å. For the moduli, our DFT code relaxed the atoms of this cell further, to a tolerance of 0.01 eV/Å, in r²SCAN at one k-point, at VASP's volume and with spin treated as in VASP. No atom moved by more than 0.02 Å. Our DFT code then relaxed the atoms again under each of six strains, at ±1%. A cell gives no moduli if an atom then moves by over 0.15 Å. One k-point is coarse for a metal, so a finer mesh could move the moduli either way. The moduli are Voigt's averages, an upper bound. Neighbours are counted within the mean of their solid-angle shells, and their means are over the atoms. The mean bond length is over all those pairs. The check against measurements used each kind of bond's median instead, and not this mean. The formation energy is from the elements' crystals and molecules, whose runs had their own cutoff and k-meshes, with no correction.", "check_against_measurements": {"summary": "Against measurements on amorphous metals, this method's mean error, and its root-mean-square error in a change, were: density 3% high and 9% (31 cases); Young's modulus 9% low and 17% (58 cases, and 2 with no value). Over amorphous materials of all sorts, they were 1% high and 2% for 50 bond lengths, and 1% high and 13% for 53 coordination numbers. No formation energy or thermal conductivity was compared. Magnetisations were compared almost only for alloys rich in Fe, Co and Ni. The spins start parallel, so a dilute alloy can keep a moment here and really be no ferromagnet, as Co₄₅Y₅₅ did, with 0.12 T. Moduli for which DFT relaxed the atoms under strain, as here, weren't compared with measurements. In those that were, a learned potential proposed how the atoms shift, which relaxes them less fully, and so gives stiffer values. So this record's method is probably further below measured moduli, on average, than that comparison shows.", "properties": {"density": {"bar": "missed, with an error in a change of 9%, against a bar of 5.5% and 80% for predicting no change", "least_change_taken_as_resolved": "10%"}, "Young's modulus": {"bar": "unchecked", "least_change_taken_as_resolved": "22%"}}}, "atoms_in_the_cell": {"Al": 18, "Ti": 19, "W": 63}, "density_g_per_cm3": 13.259, "youngs_modulus_gpa": 149.335, "mean_coordination": 12.64, "mean_bond_length_angstrom": 2.886, "formation_energy_ev_per_atom": 0.155, "bulk_modulus_gpa": 201.038, "shear_modulus_gpa": 54.256, "failures": [], "structure_from_the_learned_potential": {"cubic_cell_side_angstrom": 11.764, "positions_angstrom": {"Al": [[10.96, 10.345, 1.826], [6.207, 3.233, 6.112], [4.834, 5.172, 7.076], [6.683, 9.387, 9.575], [2.566, 2.281, 6.358], [1.557, 8.188, 11.037], [6.32, 5.08, 11.241], [4.298, 11.446, 11.715], [0.419, 0.87, 6.015], [1.181, 2.947, 1.054], [8.625, 10.021, 5.632], [10.157, 5.255, 5.369], [6.409, 1.044, 1.259], [9.452, 11.762, 9.927], [4.164, 9.029, 10.127], [11.197, 1.175, 2.225], [0.563, 6.338, 3.689], [9.208, 4.742, 10.53]], "Ti": [[1.295, 8.808, 2.272], [10.651, 7.251, 9.891], [2.34, 10.828, 6.906], [0.144, 0.762, 11.208], [2.38, 4.419, 8.127], [10.086, 11.63, 4.218], [0.559, 8.783, 8.331], [10.585, 8.627, 4.006], [4.59, 11.717, 9.065], [4.879, 7.613, 5.735], [7.43, 11.059, 3.216], [3.003, 7.292, 8.018], [7.783, 2.587, 11.251], [1.872, 6.187, 1.014], [2.068, 10.774, 10.141], [3.989, 3.264, 4.532], [9.009, 0.103, 0.83], [6.922, 0.138, 10.503], [5.767, 3.67, 1.969]], "W": [[5.431, 5.52, 4.21], [9.955, 7.688, 6.809], [0.929, 4.003, 5.279], [9.416, 9.593, 8.449], [5.721, 8.405, 2.938], [7.158, 8.458, 7.126], [4.674, 9.552, 7.436], [1.056, 5.774, 9.75], [11.317, 9.915, 10.834], [11.227, 5.276, 0.497], [7.043, 1.735, 8.355], [3.156, 7.189, 3.415], [8.542, 2.038, 2.679], [6.181, 7.735, 11.656], [8.403, 8.824, 2.055], [2.11, 11.574, 1.669], [9.936, 5.184, 8.135], [5.574, 6.995, 8.845], [4.914, 0.86, 6.556], [2.785, 5.764, 5.53], [1.462, 2.061, 3.614], [2.752, 1.637, 10.972], [7.738, 7.56, 4.565], [10.305, 2.691, 0.288], [7.111, 4.302, 8.726], [4.491, 2.762, 8.429], [9.683, 6.311, 2.856], [6.494, 10.125, 0.686], [7.118, 11.098, 7.63], [9.626, 0.556, 7.101], [1.468, 8.246, 5.62], [8.746, 6.802, 0.229], [7.034, 6.195, 2.17], [0.86, 10.886, 4.023], [11.536, 3.045, 7.465], [9.69, 2.51, 9.252], [11.678, 11.6, 8.545], [3.475, 4.112, 11.746], [7.771, 1.052, 5.432], [11.278, 10.133, 6.26], [8.819, 9.355, 11.182], [8.102, 6.988, 9.341], [10.98, 7.829, 1.033], [5.776, 10.406, 5.205], [4.76, 11.063, 2.487], [3.751, 1.866, 1.816], [5.272, 2.346, 10.918], [3.691, 8.815, 1.068], [2.705, 4.507, 2.822], [0.458, 3.267, 10.153], [10.335, 2.445, 4.868], [3.313, 0.468, 4.463], [8.733, 3.306, 6.759], [2.037, 1.352, 8.596], [11.071, 3.951, 2.891], [8.626, 4.351, 1.353], [5.857, 1.474, 3.823], [4.566, 6.122, 1.418], [7.462, 5.856, 6.545], [7.965, 4.155, 4.19], [3.634, 6.494, 10.634], [0.432, 6.147, 7.047], [3.256, 9.655, 4.108]]}}, "structure_relaxed_by_dft": {"cubic_cell_side_angstrom": 11.757, "positions_angstrom": {"Al": [[10.932, 10.38, 1.831], [6.243, 3.245, 6.041], [4.875, 5.178, 7.033], [6.674, 9.414, 9.553], [2.56, 2.22, 6.355], [1.521, 8.181, 11.066], [6.291, 5.027, 11.235], [4.291, 11.398, 11.704], [0.407, 0.869, 6.016], [1.177, 2.959, 1.067], [8.653, 10.004, 5.61], [10.177, 5.26, 5.354], [6.405, 1.05, 1.273], [9.437, 0.007, 9.912], [4.164, 9.059, 10.102], [11.21, 1.182, 2.249], [0.564, 6.324, 3.669], [9.139, 4.74, 10.534]], "Ti": [[1.26, 8.805, 2.229], [10.653, 7.231, 9.931], [2.299, 10.799, 6.997], [0.136, 0.752, 11.257], [2.43, 4.387, 8.013], [10.129, 11.637, 4.254], [0.525, 8.738, 8.364], [10.588, 8.653, 3.989], [4.547, 11.723, 9.044], [4.881, 7.601, 5.743], [7.479, 11.051, 3.202], [2.961, 7.352, 7.959], [7.742, 2.555, 11.178], [1.852, 6.176, 1.012], [2.063, 10.736, 10.109], [3.978, 3.277, 4.603], [9.025, 0.156, 0.801], [6.893, 0.133, 10.507], [5.727, 3.662, 1.97]], "W": [[5.444, 5.494, 4.164], [9.862, 7.642, 6.757], [0.916, 4.015, 5.3], [9.421, 9.588, 8.439], [5.672, 8.401, 2.901], [7.156, 8.472, 7.094], [4.714, 9.559, 7.47], [1.138, 5.763, 9.742], [11.3, 9.913, 10.854], [11.22, 5.276, 0.447], [7.036, 1.736, 8.332], [3.13, 7.181, 3.387], [8.576, 2.02, 2.695], [6.162, 7.733, 11.615], [8.367, 8.757, 2.051], [2.112, 11.531, 1.664], [9.911, 5.217, 8.153], [5.552, 7.021, 8.812], [4.975, 0.861, 6.54], [2.772, 5.799, 5.502], [1.503, 2.06, 3.639], [2.702, 1.582, 11.027], [7.711, 7.587, 4.492], [10.32, 2.732, 0.313], [7.143, 4.334, 8.66], [4.557, 2.812, 8.424], [9.707, 6.281, 2.836], [6.489, 10.118, 0.725], [7.13, 11.09, 7.593], [9.638, 0.555, 7.109], [1.41, 8.191, 5.616], [8.748, 6.793, 0.236], [7.032, 6.174, 2.146], [0.883, 10.82, 4.069], [11.477, 3.074, 7.469], [9.711, 2.532, 9.287], [11.702, 11.606, 8.581], [3.412, 4.127, 11.717], [7.79, 1.029, 5.416], [11.308, 10.115, 6.311], [8.8, 9.345, 11.163], [8.099, 7.043, 9.328], [10.92, 7.873, 1.022], [5.785, 10.428, 5.204], [4.75, 11.044, 2.507], [3.708, 1.85, 1.882], [5.185, 2.311, 10.962], [3.686, 8.799, 1.06], [2.741, 4.472, 2.806], [0.547, 3.288, 10.192], [10.324, 2.466, 4.866], [3.296, 0.396, 4.522], [8.742, 3.306, 6.783], [2.077, 1.385, 8.625], [11.074, 3.957, 2.852], [8.592, 4.299, 1.351], [5.836, 1.47, 3.837], [4.561, 6.128, 1.398], [7.496, 5.866, 6.513], [8.033, 4.182, 4.145], [3.64, 6.541, 10.628], [0.418, 6.165, 7.065], [3.271, 9.608, 4.165]]}}, "run_times": ["melt and quench on the learned potential PET-MAD-S 1.6, 6 runs (100 atoms): 4,669 to 12,686 s each on 4 vCPUs (AMD EPYC, Intel Xeon).", "tight r²SCAN relaxation in our DFT code, 6 runs (100 atoms): 25 to 75 s each on 16 vCPUs (AMD EPYC, Intel Xeon).", "r²SCAN relaxations in our DFT code at a strain of each sign, 23 runs (100 atoms): 48 to 174 s each on 16 vCPUs (AMD EPYC, Intel Xeon)."]}